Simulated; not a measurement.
{"formula": "La2Ni4IrSn3", "space_group": "P-4m2", "property": "relaxed structure and formation energy", "method": {"name": "r²SCAN", "program": "dft", "known_error": "On magnetic metals in our tests, it missed measured formation enthalpies by 0.08 eV per atom and volumes by 2% on average. Its competing phases and elements may have used any of our builds. Put on one zero, their energies agreed within 0.13 meV per atom in nine of ten, but about one magnetic run in fifty ended in another state."}, "notes": ["A learned potential took the relaxation's first steps, and DFT finished it. No distortion of lower symmetry was looked for, except any that an order of spins or orbitals brings, so the crystal may be unstable against one.", "The values with spin–orbit coupling rest on a further run, with no atom moved and the spins started along c. All the others leave it out.", "The hull is built from a list of measured and predicted phases of these elements, in the same method. Most of those were relaxed by a learned potential and then loosely by DFT, which in a few left the potential's cell as it was.", "In our tests the cohesive energies of 22 transition metals missed by 0.4 eV per atom on average, and a compound carries its elements' errors in proportion.", "The states at the Fermi level are averaged over about 0.1 eV.", "A label such as Ni1 counts that element's sites, in the structure's order.", "The formation energy is relative to double hcp La, ferromagnetic fcc Ni, fcc Ir and grey Sn.", "Our list of phases has no other structure of this formula, so none was compared.", "r²SCAN puts grey tin, the reference for Sn, about 0.1 eV per atom too far below white tin, the metal (against the real difference in Mehl et al., arXiv:2010.07168). So a metal's formation energy can be about 0.1 eV too high for each Sn atom, as our fit to measured intermetallics also finds, with a wide scatter. That changes its energy above the hull only where elemental Sn is a competing phase.", "The magnetic orders were compared without spin–orbit coupling, which is strong on Ir, and can change which is lowest."], "caution": "Some of these results are doubtful; see the notes after them.", "structure": {"cell": {"a": 4.335, "c": 10.357}, "sites": [["La", "2g", 0, 0.5, 0.2555], ["Ni", "1a", 0, 0, 0], ["Ni", "1b", 0.5, 0.5, 0], ["Ni", "2g", 0, 0.5, 0.6264], ["Ir", "1c", 0.5, 0.5, 0.5], ["Sn", "1d", 0, 0, 0.5], ["Sn", "2g", 0, 0.5, 0.8747]], "relaxed_in": "r²SCAN", "before_relaxation": {"source": "a calculated one from the Alexandria database", "space_group": "P-4m2", "cell": {"a": 4.343, "c": 10.491}, "sites": [["La", "2g", 0, 0.5, 0.2569], ["Ni", "1a", 0, 0, 0], ["Ni", "1b", 0.5, 0.5, 0], ["Ni", "2g", 0, 0.5, 0.6303], ["Ir", "1c", 0.5, 0.5, 0.5], ["Sn", "1d", 0, 0, 0.5], ["Sn", "2g", 0, 0.5, 0.8743]]}}, "values": {"formation_energy_eV_per_atom": -0.453, "energy_above_hull_meV_per_atom": 102, "cohesive_energy_eV_per_atom": 4.79, "band_gap_eV": 0.0, "states_at_fermi_level_per_eV_per_atom": 0.82, "unenhanced_sommerfeld_coefficient_mJ_per_K2_per_mol_of_atoms": 1.94, "density_g_per_cm3": 9.05, "volume_Å3_per_atom": 19.47, "magnetic_order": "ferromagnetic", "kind_of_order_is_decided_in_this_method": false, "net_moment_μB_per_formula_unit": 1.06, "formation_energy_with_spin_orbit_eV_per_atom": -0.456, "band_gap_with_spin_orbit_eV": 0.0, "states_at_fermi_level_with_spin_orbit_per_eV_per_atom": 0.82, "dimensions_of_bonding": 3, "is_polar": false, "nearest_neighbours_Å": {"Ni–Ir": 2.53, "Ni–Sn": 2.53, "La–Ni": 3.3}, "neighbours": {"La": "8 Ni (4 at 3.30 and 4 at 3.42 Å), 2 Ir at 3.33 Å and 6 Sn (2 at 3.33 and 4 at 3.35 Å) [1 more Sn at 3.94 Å]", "Ni1 and Ni2": "4 Sn at 2.53 Å, 4 Ni at 3.07 Å and 4 La at 3.42 Å", "Ni3": "2 Ir at 2.53 Å, 3 Sn (2 at 2.53 and 1 at 2.57 Å) and 4 La at 3.30 Å", "Ir": "4 Ni at 2.53 Å, 4 Sn at 3.07 Å and 4 La at 3.33 Å [distorted cuboctahedron]", "Sn1": "4 Ni at 2.53 Å, 4 Ir at 3.07 Å and 4 La at 3.33 Å [distorted cuboctahedron]", "Sn2": "5 Ni (4 at 2.53 and 1 at 2.57 Å) and 4 La at 3.35 Å [1 more La at 3.94 Å]"}, "lowest_mixture_of_other_formulas": [{"formula": "LaNi2Sn2", "space_group": "P2_1/m", "share_of_atoms": 0.7, "formation_energy_eV_per_atom": -0.578, "structure_is_from": "OQMD"}, {"formula": "LaNi3Ir2", "space_group": "P6/mmm", "share_of_atoms": 0.24, "formation_energy_eV_per_atom": -0.404, "structure_is_by_analogy": true}, {"formula": "LaIrSn", "space_group": "P-62m", "share_of_atoms": 0.06, "formation_energy_eV_per_atom": -0.883, "structure_is_from": "the Materials Project"}], "energy_above_that_mixture_meV_per_atom": 102}, "notes_on_the_results": {"notes": ["The magnetic order is undecided, since the lowest states are too close to rank with confidence. DFT often gives a metal weak moments that the real one lacks, so this one's may not be real."]}, "run_times": {"relaxation_and_ground_state": ["The learned potential PET-OMat, first guess at the structure, which DFT may not use (10 atoms): 9 s on 4 vCPUs (AMD EPYC).", "r²SCAN single point, 7 runs (10 atoms): from 20 s (192 k-points, light settings) to 98 s (432 k-points, spin-polarised) on 4 vCPUs (Intel Xeon), summing to 5.7 min.", "r²SCAN single point, 6 runs (spin-polarised): from 16 s (10 atoms, 512 k-points) to 47 s (20 atoms, 98 k-points, light settings) on 16 vCPUs, summing to 3.4 min.", "r²SCAN relaxation (10 atoms, 196 k-points, spin-polarised, 7 steps): 34 s on 16 vCPUs (AMD EPYC).", "r²SCAN single point (20 atoms, 96 k-points, spin-polarised, light settings): 1.9 min on 16 vCPUs (AMD EPYC).", "r²SCAN single point with band energies (10 atoms, 512 k-points, bands at 115 k-points, spin-polarised): 46 s on 16 vCPUs (AMD EPYC).", "r²SCAN single point with density of states (10 atoms, 147 k-points, 1,176-point k-mesh for the density of states, spin-polarised): 15 s on 16 vCPUs (AMD EPYC).", "r²SCAN+SOC single point with density of states (10 atoms, 147 k-points, 1,176-point k-mesh for the density of states): 2.0 min on 16 vCPUs (Intel Xeon).", "Together these used 2.8 vCPU-hours."]}}